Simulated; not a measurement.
{"kind": "the pinning of a ferroelectric domain wall by a point defect", "material": "AlN", "phase": "wurtzite (P6₃mc), whose non-polar parent has flat hexagonal layers. That phase is assumed, and needn't be the stable one, nor switch in practice", "condition": "on its own relaxed lattice", "wall": "180° wall on (10-10), the zigzag inversion boundary IDB*", "defect": "Li in place of Al, with a charge of −2", "site": "at (0.333, 0.667, 0) of the non-polar parent's cell", "method": "Plane-wave PAW DFT at 0 K, with no applied field and no zero-point energy, in our DFT code, whose builds are named with the runs below. The main method is r²SCAN+rVV10, on whose forces the structures were relaxed. The periodic cell has 216 sites and two walls, and is 24 Å long. Its vectors are held at the clean cell's, midway through a step. The defect repeats every 9.3 Å along the wall, one to 93 Å², and every energy is for that area. A uniform background balances its charge, with no correction. Its images make a charged sheet, whose field can attract a wall that is more polarisable than a domain. One wall was put at 4 places, 2.7 Å apart. At each, the defect began on its own site, wherever the switching had carried that, and its diffusion wasn't searched. Deep in a domain the defect lies 7.2 Å or more from either wall. Each time DFT relaxed it, the learned potential PET-MAD then relaxed 11 shaken copies, and DFT tried the lowest other forms that it found, and those from the wall's other places, if any. A wall's stated distance leaves out any slide or lean of under a fifth of a step. At its lowest place, the host's moves and any empty site count from a clean cell whose wall lies only about there, which can shift them by 0.1 Å or more. A climbing elastic band joins each place to the next. It began on the clean wall's path, and on another too where PET-MAD found a lower one from other orders of the moving rows. The wall was held flat, so that all the rows of atoms in one plane reverse together, and PET-MAD proposed the band's steps. A wall that moves row by row meets lower barriers. The values in r²SCAN, PBEsol, LDA and HSE06 are single points on the main method's structures, stretched to each one's own lattice, which tend to agree better than separate relaxations would. Our DFT code's energies are on a shifted 2×2×1 k-mesh, at a cutoff of 540 eV (510 in HSE06). Its search for lower electronic states was on for each of those points, which were closed shells, without spin.", "numerical_checks": "For 55 cases in AlN, GaN and ZnO, a cell of 1.5 or 2 times the area, with longer columns, changed 54 bindings by 0.012 eV on average (7% of their mean size, and 0.15 eV at most, though some under 0.04 eV rose by half or more), and one by 0.22 eV, or 46% (GaN's N vacancy with a charge of +3, which took another form in the wider cell). But the barrier through the defect, less the clean wall's, fell in 46 of the 47 that have one, on average by about 100% of its mean size, and in nine enough to change its sign. For three defects in PbTiO₃, at 2.25 times the area, those two changes were 27% and 87%. For six at HfO₂'s Pbca wall, at twice the area, they were 7% and 104%, and for a charged vacancy the second changed sign. At another of HfO₂'s (010) walls three bindings fell by 8 to 38%, most for a charged vacancy that had held the wall partway through a step. So barriers, and such bindings, hold only for the cell that is named. Other walls of fluorites, and the niobates, hadn't been compared so. In 16 cases VASP's bindings on the same structures differed by 4% on average. Three times as many shaken copies changed none of 15 defects in AlN, HfO₂ and PbTiO₃ by over 1 meV, but shakes can miss a lower form altogether. Only fluorites can have had such starts, and the method says if they did. ", "series": ["The 180° wall on (10-10), the zigzag inversion boundary IDB*, in AlN, on its own relaxed lattice, with a defect at (0.333, 0.667, 0) of the non-polar parent's cell, in a supercell of 216 sites, changing the defect", "The 180° wall on (10-10), the zigzag inversion boundary IDB*, in AlN, with Li in place of Al, with a charge of −2, at (0.333, 0.667, 0) of the non-polar parent's cell, changing the cell's width"], "lab_check": "No measured barrier or binding energy was found, nor any directly measured wall energy, so those are unchecked. The main method met five of six marks on walls' structure and gap, which were set beforehand. At GaN's (10-10) wall one domain's Ga layers lie 7.5 pm along c from the other's N layers, against a measured 8 ± 1 (7% less), and the wall expands by 4.7 pm, against 0 ± 4, which is the miss (1.7% of the planes' spacing; Labat et al., doi:10.1021/acsnano.5b03857). That plane is lower than (11-20), as is seen. The gap there is unchanged within 0.4%, where luminescence suggests a fall of 0.55% (arXiv:1607.04036). That met its mark only barely, so small changes of a gap shouldn't be trusted. In GaN with 31% Sc, the steps between facing columns are 2% larger for the metals, and 15% smaller for N, than those imaged in a film that its authors modelled at that share (arXiv:2312.08645).", "doubts": ["Some of these results are doubtful; see the notes after them."], "frame": "The wall lies in the xy plane, with the domain A above it and B below, and a step moves it upwards, so that B grows. From the non-polar parent, A's cations are shifted against its anions towards +x, and B's towards −x, and at a 90° wall both towards +z as well. A row is a line of atoms along x.", "meanings": "The binding energy is how far the lowest of the wall's places lies below the defect deep in the domain that it prefers. It's about zero or negative for a defect that repels the wall. The highest climb is the largest rise from any place to a later one as the wall passes, where steps beyond those calculated are taken to have the clean barrier.", "binding_energy_eV": {"r²SCAN+rVV10": 0.256, "r²SCAN": 0.25, "PBEsol": 0.248, "LDA": 0.257, "HSE06": 0.256}, "energy_deep_in_B_less_that_deep_in_A_eV": {"r²SCAN+rVV10": 0.0, "r²SCAN": 0.0, "PBEsol": 0.0, "LDA": 0.0, "HSE06": 0.0}, "clean_wall's_barrier_eV": {"r²SCAN+rVV10": 3.109, "r²SCAN": 3.11, "PBEsol": 2.868, "LDA": 2.976, "HSE06": 3.071}, "barrier_of_the_step_through_the_defect_upwards_and_downwards_eV": {"r²SCAN+rVV10": [2.809, 2.35], "r²SCAN": [2.814, 2.358], "PBEsol": [2.607, 2.173], "LDA": [2.665, 2.218], "HSE06": [2.779, 2.322]}, "highest_climb_to_pass_the_defect_upwards_and_downwards_eV": {"r²SCAN+rVV10": [3.389, 3.46], "r²SCAN": [3.385, 3.453], "PBEsol": [3.14, 3.202], "LDA": [3.257, 3.325], "HSE06": [3.353, 3.416]}, "agreement": "The methods agree on the sign of the defect's binding energy to the wall, and span 4% of the largest value. The methods agree on the sign of the barrier of the step through the defect, as the mean of its two directions, less the clean wall's, and span 11% of the largest value. The methods agree on the sign of the highest climb to pass the defect, in the harder direction, less the clean wall's barrier, and span 5% of the largest value.", "as_the_wall_passes": {"states": ["defect deep in A", "wall 3.6 Å below the defect", "top of band 1", "wall 0.9 Å below the defect", "top of band 2", "wall 1.8 Å above the defect", "top of band 3", "wall 4.5 Å above the defect", "defect deep in B"], "energies_eV": {"r²SCAN+rVV10": [0.0, -0.064, 3.204, -0.256, 2.554, 0.204, 3.133, 0.033, 0.0], "r²SCAN": [0.0, -0.065, 3.203, -0.25, 2.564, 0.206, 3.135, 0.033, 0.0], "PBEsol": [0.0, -0.053, 2.954, -0.248, 2.359, 0.186, 2.892, 0.03, 0.0], "LDA": [0.0, -0.054, 3.068, -0.257, 2.408, 0.189, 2.999, 0.031, 0.0], "HSE06": [0.0, -0.06, 3.16, -0.256, 2.523, 0.201, 3.097, 0.032, 0.0]}}, "in_r²SCAN+rVV10": {"clean_wall_energy_mJ_per_m2": 257, "single_domain": {"lattice_Å": {"a": 3.104, "c": 4.973}, "change_of_polarisation_as_the_wall_passes_by_Berry_phases_µC_per_cm2": 269.7}, "deep_in_A": {"Li in place of Al": {"distances_to_the_nearest_counter_ions_Å": [2.01, 2.01, 2.03, 2.04, 3.1], "Bader_charge": 0.87}, "furthest_move_of_a_host_atom": "N, by 0.15 Å"}, "deep_in_B": {"Li in place of Al": {"distances_to_the_nearest_counter_ions_Å": [2.01, 2.01, 2.03, 2.04, 3.11], "Bader_charge": 0.87}, "furthest_move_of_a_host_atom": "N, by 0.15 Å"}, "at_the_lowest_of_the_wall's_places": {"Li in place of Al": {"distances_to_the_nearest_counter_ions_Å": [1.97, 1.97, 2.01, 2.18, 3.07], "Bader_charge": 0.87}, "furthest_move_of_a_host_atom": "N, by 0.23 Å"}}, "from_the_last_filled_level_to_the_first_empty_one_on_the_k-mesh_deep_in_A_deep_in_B_and_at_the_lowest_place_eV": {"about": "The charged sheet bends the bands across this cell, which can narrow these by 1 eV or more, and in a squat cell its images can widen them. So they're neither the crystal's gap nor a lone defect's level.", "r²SCAN+rVV10": [4.03, 4.03, 4.02], "HSE06": [4.8, 4.8, 4.77], "with_the_walls_and_no_defect": {"r²SCAN+rVV10": 5.5, "HSE06": 6.26}}, "structure_in_r²SCAN+rVV10": {"about": "The atoms within 3.9 Å of the defect at the lowest of the wall's places, in Å from it.", "atoms": ["Li 0.000 0.000 0.000", "N -0.580 -1.643 0.924", "N -0.580 1.644 0.924", "N -0.044 0.000 -2.010", "N 2.180 0.000 -0.069", "Al 1.793 0.000 -1.849", "Al -2.402 -1.540 0.847", "Al -2.402 1.541 0.846", "Al 0.041 -1.550 2.621", "Al 0.041 1.551 2.621", "Al 2.523 -1.535 0.829", "Al 2.523 1.536 0.829", "N -3.072 0.000 0.014", "Al 0.028 -3.075 0.005", "Al 0.028 3.075 0.005", "Al -0.636 -1.535 -2.738", "Al -0.636 1.536 -2.738", "N -0.539 0.001 3.566", "Al -3.096 0.000 -1.852", "N -0.065 -3.108 -1.897", "N -0.065 3.108 -1.897", "N 1.948 -1.552 2.660", "N 1.948 1.553 2.660", "N 1.962 -3.109 -0.020", "N 1.962 3.109 -0.020"]}, "notes_on_the_results": {"doubts": ["Band 1 didn't fully converge, and the largest force at its top is 0.02 eV/Å."]}, "run_times": ["r²SCAN+rVV10 relaxation of the unit cell in our DFT code, with starts or steps proposed by the learned potential PET-MAD, and its Berry phases (4 atoms): 26 s on 8 vCPUs (AMD EPYC).", "r²SCAN+rVV10 relaxations and elastic bands of a clean wall in our DFT code, with starts or steps proposed by the learned potential PET-MAD (36 atoms): 259 s on 8 vCPUs (AMD EPYC).", "r²SCAN+rVV10 single points in our DFT code, with a search for lower electronic states, 2 runs (36 to 216 atoms): 39 to 346 s each on 8 vCPUs (AMD EPYC).", "r²SCAN+rVV10 relaxations and elastic bands of the clean wall in the defect's cell, in our DFT code, with starts or steps proposed by the learned potential PET-MAD (216 atoms): 1,138 s on 16 vCPUs (AMD EPYC).", "r²SCAN+rVV10 relaxations of the defect with the wall at one place, in our DFT code, with starts or steps proposed by the learned potential PET-MAD, 6 runs (216 atoms): 126 to 342 s each on 16 vCPUs (AMD EPYC, Intel Xeon).", "r²SCAN+rVV10 relaxations in our DFT code, where the defect's forms at the wall's places differed, from each other's: 17 s on 16 vCPUs (Intel Xeon).", "r²SCAN+rVV10 elastic bands of one step of the wall, in our DFT code, with starts or steps proposed by the learned potential PET-MAD, 3 runs (216 atoms): 858 to 3,282 s each on 16 vCPUs (AMD EPYC, AMD EPYC 9755).", "r²SCAN relaxation of the unit cell in our DFT code, with starts or steps proposed by the learned potential PET-MAD, and its Berry phases (4 atoms): 22 s on 8 vCPUs (AMD EPYC).", "r²SCAN single points in our DFT code, with a search for lower electronic states (216 atoms): 166 s on 8 vCPUs (AMD EPYC).", "PBEsol relaxation of the unit cell in our DFT code, with starts or steps proposed by the learned potential PET-MAD, and its Berry phases (4 atoms): 20 s on 8 vCPUs (AMD EPYC).", "PBEsol single points in our DFT code, with a search for lower electronic states (216 atoms): 149 s on 8 vCPUs (AMD EPYC).", "LDA relaxation of the unit cell in our DFT code, with starts or steps proposed by the learned potential PET-MAD, and its Berry phases (4 atoms): 17 s on 8 vCPUs (AMD EPYC).", "LDA single points in our DFT code, with a search for lower electronic states (216 atoms): 111 s on 8 vCPUs (AMD EPYC).", "HSE06 relaxation of the unit cell in our DFT code, with starts or steps proposed by the learned potential PET-MAD (4 atoms): 19 s on 8 vCPUs (AMD EPYC).", "HSE06 single points in our DFT code, with a search for lower electronic states (216 atoms): 57 s on one H200.", "r²SCAN+rVV10 single points in our DFT code, with a search for lower electronic states (216 atoms): 392 s on 16 vCPUs (Intel Xeon 6975P-C).", "r²SCAN single points in our DFT code, with a search for lower electronic states (216 atoms): 264 s on 16 vCPUs (AMD EPYC).", "PBEsol single points in our DFT code, with a search for lower electronic states (216 atoms): 402 s on 16 vCPUs (Intel Xeon).", "LDA single points in our DFT code, with a search for lower electronic states (216 atoms): 387 s on 16 vCPUs (Intel Xeon).", "HSE06 single points in our DFT code, with a search for lower electronic states (216 atoms): 12,258 s on 16 vCPUs (Intel Xeon)."]}